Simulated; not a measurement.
{"formula": "FeRu5Al6", "space_group": "Immm", "property": "plasma frequency and Fermi velocity", "method": {"name": "r²SCAN", "program": "The DFT code and BoltzTraP2 26.3.1", "known_error": "In our tests on 28 metals, its plasma frequencies missed the measured ones by 13% in the median and were mostly too high, most of all in the magnets Fe and FeSn, at 1.7 and 2.6 times the measured."}, "notes": ["BoltzTraP2 interpolated the bands from 11144 irreducible k-points. The sums over the Fermi surface are at 300 K, without spin–orbit coupling. The plasma frequency is Drude's, unscreened. All electrons are taken to have one mean free path λ, which isn't calculated. Correlations that make electrons heavier are left out.", "These are the figures of the magnetic order that is given, and can change much with that order.", "The remaining notes are on the crystal's structure and ground state.", "r²SCAN can give a metal moments that are too large, or that the real one lacks, and can choose the wrong order."], "structure": {"cell": {"a": 4.199, "b": 6.052, "c": 12.562}, "sites": [["Fe", "2a", 0, 0, 0], ["Ru", "2d", 0.5, 0, 0.5], ["Ru", "4i", 0, 0, 0.3298], ["Ru", "4j", 0.5, 0, 0.1516], ["Al", "4h", 0, 0.2261, 0.5], ["Al", "8l", 0, 0.2619, 0.1728]], "relaxed_in": "r²SCAN", "starting_structure": "a calculated one from the Alexandria database"}, "values": {"plasma_frequency_eV": 4.04, "rms_fermi_velocity_1e5_m_per_s": 5.47, "resistivity_times_mean_free_path_1e-16_ohm_m2": 17.2, "lowest_plasma_frequency_eV": 3.3, "highest_plasma_frequency_eV": 4.61, "resistivity_times_mean_free_path_along_best_axis_1e-16_ohm_m2": 13.0, "resistivity_times_mean_free_path_along_worst_axis_1e-16_ohm_m2": 24.9}, "ground_state": {"method": "r²SCAN", "program": "dft", "energy_above_hull_meV_per_atom": 0, "magnetic_order": "antiferromagnetic"}, "notes_on_the_results": {"notes": ["The plasma frequency is 4.61 eV along b, 4.09 along a and 3.30 along c, with a root mean square of 4.04. On their own k-mesh, these sums have 0.28 states per eV and atom at the Fermi level.", "The resistivity times λ is 13.0 × 10⁻¹⁶ Ω m² along b, 17.3 along a and 24.9 along c, with a harmonic mean of 17.2."]}, "run_times": {"this_property": ["r²SCAN single point with band energies, 55 runs (24 atoms, 256 k-points, spin-polarised): from 54 s (bands at 77 k-points) to 1.9 min (bands at 320 k-points) on 16 vCPUs (AMD EPYC), summing to 79 min.", "BoltzTraP2, band interpolation and Boltzmann transport, 4 runs (24 atoms): from 6 s (16 bands, 77 irreducible k-points) to 14 s (20 bands, 1,411 irreducible k-points) on 4 vCPUs (Intel Xeon), summing to 37 s.", "BoltzTraP2, band interpolation and Boltzmann transport, 2 runs (24 atoms, 20 bands): 50 s (4,238 irreducible k-points) and 6.6 min (11,144 irreducible k-points) on 32 vCPUs (AMD EPYC).", "Together these used 25 vCPU-hours."]}}